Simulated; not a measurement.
{"formula": "Sr2PdAu3Sb4", "space_group": "P-4m2", "property": "Mössbauer parameters", "of": {"nucleus": "197Au"}, "method": {"name": "r²SCAN+rVV10", "program": "dft", "known_error": "Those of linear gold(I) were 11 to 38% too small, and those of square-planar gold(III) up to 1.9 mm/s off, most of all where the measured one is near zero."}, "notes": ["Spin–orbit coupling is left out, which can move the gradients at and beside Au and Sb. In our tests it moved some heavy elements' by next to nothing, and Bi's in Bi₂Se₃ by over half.", "The line was fitted to shifts from −1.47 to +2.45 mm/s, so one outside that range may be further off."], "structure": {"cell": {"a": 4.675, "c": 11.374}, "sites": [["Sr", "2g", 0, 0.5, 0.2347], ["Pd", "1a", 0, 0, 0], ["Au", "1b", 0.5, 0.5, 0], ["Au", "2g", 0, 0.5, 0.6431], ["Sb", "1c", 0.5, 0.5, 0.5], ["Sb", "1d", 0, 0, 0.5], ["Sb", "2g", 0, 0.5, 0.8753]], "relaxed_in": "r²SCAN+rVV10", "starting_structure": "a calculated one from the Alexandria database"}, "values": {"sites": {"Au1": {"isomer_shift_mm_per_s": null, "quadrupole_splitting_mm_per_s": -0.49, "Vzz_1e21_V_per_m2": -4.6, "asymmetry": 0, "Vzz_axis": "along c"}, "Au2": {"isomer_shift_mm_per_s": null, "quadrupole_splitting_mm_per_s": -1.37, "Vzz_1e21_V_per_m2": -12.9, "asymmetry": 0.1, "Vzz_axis": "along c (towards a neighbouring Sb)"}}}, "ground_state": {"method": "r²SCAN+rVV10", "program": "dft", "energy_above_hull_meV_per_atom": 85, "magnetic_order": "none"}, "notes_on_the_results": {"notes": ["The parameters are for atoms at rest. Velocities are for the γ ray of 77.3 keV. The splitting has the sign of eQVzz, for the ground level's tabulated quadrupole moment Q of +547 mb (Stone, IAEA, INDC(NDS)-0833, 2021). A site's number counts its element's sites in the structure's order.", "At Au1 the isomer shift comes out as +1.40 mm/s.", "At Au2 the isomer shift comes out as +2.62 mm/s.", "By Löwdin's projections in the DFT code, Au1's d orbitals hold 9.67 electrons, and dxy + dx²−y² − (dxz + dyz)/2 − dz² is +0.02, with z along the axis of Vzz; Au2's d orbitals hold 9.64 electrons, and dxy + dx²−y² − (dxz + dyz)/2 − dz² is +0.02, with z along the axis of Vzz. These counts move charge from anions to cations, so they compare only between sites with like neighbours, and to about 0.03 electron. A positive imbalance makes Vzz more positive, but uneven p orbitals, which aren't counted, often outweigh it.", "The isomer shift is against a source in Pt, from the density at the nucleus by a straight line that is fitted to the measured shifts of 12 sites. It misses those by nearly a fifth of their range, so the shift isn't given as a value."]}, "run_times": {"this_property": ["r²SCAN+rVV10 single point with electric field gradients (10 atoms, 1,620 k-points): 2.5 min on 4 vCPUs (Intel Xeon).", "r²SCAN+rVV10 single point with electric field gradients on a coarser k-mesh as a check (10 atoms, 768 k-points): 62 s on 4 vCPUs (Intel Xeon).", "r²SCAN+rVV10 single point (10 atoms, 384 k-points): 60 s on 4 vCPUs (AMD EPYC).", "Together these used 18 vCPU-minutes."]}}